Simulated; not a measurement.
{"reaction": "AlEt2Cl + NH3 → AlEt2(NH2) + HCl", "what": "Exchange of Cl in chlorodiethylaluminium with NH3, in the gas", "ligands": {"Et": "ethyl", "NH2": "amido"}, "about": "Each species is calculated as one uncharged molecule in vacuum, in its lowest form found, whatever its form in a real solid, liquid or vapour. Molecules are chosen to fill series, and some have never been made.", "series": ["Exchange of Cl in AlClZ2 with NH3, in the gas", "Exchange of Cl in AlEt2Cl with a co-reactant, in the gas"], "method": {"program": "Our DFT code, in Gaussian basis sets, with all electrons and scalar relativity (X2C).", "structures": "Shapes, conformers and spins were searched with the learned potential OrbMol-v2. The lowest few of each spin were then relaxed in PBE0-D3(BJ), which also gave the harmonic vibrations. That used x2c-TZVPPall on C and H, and the energies' basis on other atoms.", "energies": "Single points on those structures, each with a search for lower electronic states, in x2c-TZVPPall (quadruple zeta from K on) with added diffuse functions, and with no counterpoise correction. Open shells are unrestricted, and so is a singlet where that lowers it. Each species has the spin that is lowest in ωB97M-V, which is the main method. ωB97M(2) is a double hybrid.", "CCSD(T)": "On restricted Hartree–Fock orbitals, in x2c-TZVPPall, plus MP2's change on going to x2c-QZVPPall with added diffuse functions. Hf to Hg instead have cc-pwCVTZ-PP and cc-pwCVQZ-PP, with core potentials. The valence is correlated, with any shells just under it, and the rest is frozen. It isn't extrapolated to a complete basis.", "ωB97M-V in PySCF": "A repeat in a second code, PySCF, on the same structures, in def2-TZVPPD, which has core potentials beyond Kr and otherwise no relativity.", "thermal_terms": "An ideal gas at 1 bar, of rigid rotors with PBE0-D3(BJ)'s unscaled harmonic vibrations. The entropy of modes under about 100 cm⁻¹ is damped by Grimme's formula. Only one conformer counts, so entropies and free energies of floppy molecules are rough. All the methods share these terms, and the spin–orbit shift.", "charges_and_bond_orders": "Intrinsic charges and spin populations come from our DFT code's own form of intrinsic atomic orbitals, and bond orders are Wiberg–Mayer indices in similar orbitals.", "spin_orbit_coupling": "Only degenerate radicals' first-order lowering is counted, from their PBE0 orbitals, or for a free atom from our DFT code's built-in PBE atom."}, "check_against_measurements": "This reaction counts as unchecked, as the check had too few cases like it. On 30 measured exchange enthalpies (nearly all the mean, per ligand, of replacing all of a centre's halides, methyls or hydrides with HF or water), ωB97M-V is off by a mean of 5 kJ/mol (11%), and passes the marks that were set beforehand.", "check_of_the_search": "Of 139 random reactions that were searched again, with 2.5 times the effort and other random starts, 0 of 263 species and 2 of 32 saddles came out over 4 kJ/mol lower. The largest fall in a barrier was 41 kJ/mol (13%). The reaction enthalpies moved by a mean of 0.1 kJ/mol (0.04%). That leaves out 1 whose repeat hadn't ended.", "products_less_reactants": {"enthalpy_at_298_K_kJ_per_mol": {"ωB97M-V": 73.4, "PBE0-D3(BJ)": 76.5, "r²SCAN-D4": 74.7, "ωB97M(2)": 72.9, "CCSD(T)": 71.2, "ωB97M-V in PySCF": 72.5}, "agreement": "The 6 values agree on its sign. They span 5 kJ/mol, or 7% of ωB97M-V's.", "its_parts_kJ_per_mol": {"ωB97M-V electronic energy": 82.4, "spin–orbit shift": 0.0, "PBE0-D3(BJ) zero-point energy": -8.7, "heating to 298 K": -0.3}, "PBE0-D3(BJ)_entropy_at_298_K_J_per_mol_K": -12, "ωB97M-V_Gibbs_energy_at_1_bar_kJ_per_mol": {"298 K": 77, "500 K": 78, "700 K": 79}, "D3(BJ)_dispersion's_part_of_PBE0's_value_kJ_per_mol": 0.5}, "barrier": {"path": "One step, in the reactant's spin, in which one molecule of the co-reactant binds to the centre, and passes a hydrogen to the leaving ligand's donor atom. No other mechanism was searched, and one may be faster. Any complex of the two reactants isn't calculated here. Where a Lewis acid meets a base such as NH3 or H2O, the barrier from their complex can be higher by 100 kJ/mol or more.", "no_result": "In 48 tries the learned potential OrbMol-v2 found no saddle point that joins these reactants and products. That doesn't show that there is none."}, "species": [{"species": "AlEt2Cl", "name": "chlorodiethylaluminium", "formula": "C4H10AlCl", "spin": "singlet", "starts_relaxed": {"by the learned potential": 32, "by DFT, until clearly higher": 3}, "in_PBE0-D3(BJ)": {"bonds_to_the_centre": [{"ligand": "Et", "count": 2, "distances_Å": {"Al–C": 1.952}, "bond_order": 0.82, "relaxed_force_constant_N_per_m": 226, "ligand's_intrinsic_charge_e": -0.35}, {"ligand": "Cl", "count": 1, "distances_Å": {"Al–Cl": 2.116}, "bond_order": 0.94, "relaxed_force_constant_N_per_m": 231, "ligand's_intrinsic_charge_e": -0.39}], "angles_degrees": {"C–Al–C": [125], "C–Al–Cl": [117, 118]}, "centre's_charge_e": {"intrinsic": 1.09, "Bader": 2.29}, "dipole_moment_D": 2.15, "highest_filled_level_eV": -7.33, "orbital_gap_eV": 6.66, "zero_point_energy_kJ_per_mol": 343.1, "entropy_at_298_K_J_per_mol_K": 403, "strongest_harmonic_infrared_bands_[cm⁻¹,km/mol]": [[629, 142], [650, 62], [3040, 85], [3105, 56], [3118, 48]], "atoms_Å": "Al 0.000 0.000 0.000; C -1.212 -0.624 2.640; C -1.010 -1.144 1.218; H -0.259 -0.453 3.144; H -1.787 -1.323 3.253; H -1.741 0.331 2.646; H -1.979 -1.345 0.743; H -0.510 -2.121 1.235; C 1.239 0.587 -2.637; C 0.426 -0.441 -1.853; H 0.726 1.549 -2.689; H 2.206 0.776 -2.167; H 1.431 0.261 -3.662; H 0.940 -1.410 -1.845; H -0.525 -0.645 -2.362; Cl 0.682 1.860 0.745"}}, {"species": "NH3", "name": "ammonia", "formula": "H3N", "smiles": "N", "spin": "singlet"}, {"species": "AlEt2(NH2)", "name": "amidodiethylaluminium", "formula": "C4H12AlN", "spin": "singlet", "starts_relaxed": {"by the learned potential": 32, "by DFT, until clearly higher": 3}, "in_PBE0-D3(BJ)": {"bonds_to_the_centre": [{"ligand": "Et", "count": 2, "distances_Å": {"Al–C": 1.962}, "bond_order": 0.81, "relaxed_force_constant_N_per_m": 221, "ligand's_intrinsic_charge_e": -0.38}, {"ligand": "NH2", "count": 1, "distances_Å": {"Al–N": 1.775}, "bond_order": 0.98, "relaxed_force_constant_N_per_m": 376, "ligand's_intrinsic_charge_e": -0.4}], "angles_degrees": {"C–Al–C": [124], "C–Al–N": [118]}, "centre's_charge_e": {"intrinsic": 1.15, "Bader": 2.32}, "dipole_moment_D": 0.28, "highest_filled_level_eV": -6.96, "orbital_gap_eV": 6.53, "zero_point_energy_kJ_per_mol": 407.0, "entropy_at_298_K_J_per_mol_K": 397, "strongest_harmonic_infrared_bands_[cm⁻¹,km/mol]": [[425, 139], [688, 145], [818, 118], [3030, 95], [3090, 73]], "atoms_Å": "Al 0.000 0.000 0.000; C -1.350 -0.437 2.600; C -1.176 -1.017 1.197; H -0.395 -0.367 3.128; H -2.016 -1.042 3.223; H -1.770 0.571 2.570; H -2.154 -1.119 0.709; H -0.797 -2.045 1.260; C 1.339 0.441 -2.606; C 0.414 -0.511 -1.849; H 0.913 1.445 -2.675; H 2.307 0.541 -2.110; H 1.537 0.106 -3.629; H 0.845 -1.520 -1.834; H -0.531 -0.629 -2.394; N 0.740 1.484 0.633; H 1.357 2.090 0.116; H 0.608 1.848 1.563"}}, {"species": "HCl", "name": "hydrogen chloride", "formula": "HCl", "smiles": "Cl", "spin": "singlet"}], "run_times": ["search over shapes, conformers and spins, with the learned potential OrbMol-v2, 4 runs (2 to 18 atoms): 9 to 121 s each on 4 vCPUs (AMD EPYC, Intel Xeon).", "PBE0-D3(BJ) relaxations and vibrations, in our DFT code, 2 runs (16 to 18 atoms): 85 to 151 s each on 8 vCPUs (AMD EPYC, Intel Xeon).", "single points in four functionals, with PBE0's charges and bond orders, in our DFT code, 2 runs (16 to 18 atoms): 46 to 56 s each on 8 vCPUs (AMD EPYC).", "PBE0-D3(BJ) relaxations and vibrations, in our DFT code, 2 runs (2 to 4 atoms): 4 to 7 s each on 4 vCPUs (AMD EPYC).", "single points in four functionals, with PBE0's charges and bond orders, in our DFT code, 2 runs (2 to 4 atoms): 8 to 15 s each on 4 vCPUs (AMD EPYC).", "CCSD(T) in a triple-zeta basis, and MP2 in a quadruple-zeta one, in our DFT code, 2 runs (16 to 18 atoms): 78 to 104 s each on 16 vCPUs (AMD EPYC).", "CCSD(T) in a triple-zeta basis, and MP2 in a quadruple-zeta one, in our DFT code, 2 runs (2 to 4 atoms): 3 s each on 4 vCPUs (AMD EPYC).", "search for the saddle point, with the learned potential OrbMol-v2 (20 atoms): 1,461 s on 4 vCPUs (AMD EPYC)."]}